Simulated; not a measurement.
{"material": "amorphous Mg₇₀Zn₂₇Au₃", "nominal_atomic_percent": {"Au": 3.0, "Mg": 70.0, "Zn": 27.0}, "how_its_cells_were_made": "The learned potential PET-MAD-S 1.6 cooled 6 melts of about 100 atoms (starting temperature 1100 to 1300 K) at 12 to 15 K/ps, with its pressure corrected to DFT's, to 45% of their starting temperature, and then to 300 K in a few ps. VASP, in r²SCAN at one k-point, without spin, then relaxed each glass's atoms and volume at 0 K. So fast a quench leaves more disorder than a real glass has, and the composition may really crystallise or unmix.", "cell": "Number 6 of 6. One cell's values scatter about the glass's.", "atoms_in_the_cell": {"Au": 4, "Mg": 71, "Zn": 27}, "structure": {"method": "A learned potential's quench, relaxed in r²SCAN by VASP.", "cubic_cell_side_angstrom": 12.664, "positions_angstrom": {"Au": [[7.78, 4.06, 4.04], [6.78, 5.96, 11.89], [9.83, 0.51, 2.2], [11.96, 8.31, 4.07]], "Mg": [[6.77, 9.54, 8.73], [5.27, 12.44, 1.31], [4.7, 7.42, 6.04], [1.39, 11.92, 7.62], [6.03, 9.37, 3.63], [2.49, 4.98, 5.51], [0.71, 4.92, 8.69], [8.58, 4.07, 11.14], [6.91, 10.71, 11.86], [2.4, 3.91, 11.53], [5.18, 8.31, 11.24], [8.24, 1.06, 9.66], [11.17, 0.42, 8.95], [10.3, 5.73, 8.75], [10.21, 5.59, 3.47], [6.04, 4.73, 6.37], [4.25, 9.53, 1.34], [8.25, 3.67, 8.12], [7.34, 1.65, 2.73], [4.65, 2.69, 0.93], [2.07, 1.53, 4.57], [9.24, 8.55, 3.09], [5.73, 2.08, 8.28], [9.86, 2.41, 4.46], [3.62, 4.28, 8.4], [5.91, 6.14, 9.29], [8.0, 9.56, 5.83], [0.5, 2.28, 9.98], [12.13, 6.29, 6.23], [1.39, 8.83, 2.3], [9.44, 10.73, 10.15], [11.22, 3.22, 7.33], [11.02, 12.26, 12.55], [4.3, 5.83, 0.37], [9.59, 9.29, 0.2], [7.99, 11.16, 2.03], [2.2, 4.17, 2.2], [10.03, 3.08, 1.3], [11.3, 10.61, 2.53], [3.77, 6.85, 3.17], [10.08, 8.68, 7.93], [5.04, 4.13, 3.65], [11.74, 4.59, 11.43], [1.54, 2.37, 7.2], [1.1, 6.55, 0.17], [12.51, 7.62, 9.38], [12.47, 9.52, 11.93], [7.08, 4.53, 1.47], [2.78, 6.67, 10.3], [9.33, 6.16, 0.59], [8.43, 7.61, 10.52], [7.8, 6.92, 7.27], [1.49, 11.57, 0.89], [12.58, 3.64, 4.38], [11.79, 0.38, 5.89], [7.19, 6.64, 4.18], [3.31, 0.97, 9.42], [8.12, 0.91, 12.61], [0.87, 12.09, 10.7], [6.86, 1.96, 5.55], [7.04, 12.09, 7.14], [0.27, 2.19, 0.35], [6.85, 7.88, 1.16], [3.33, 11.72, 3.39], [0.86, 10.7, 4.74], [9.06, 12.18, 4.67], [3.86, 11.21, 11.3], [1.99, 9.55, 9.47], [12.41, 0.73, 2.92], [4.12, 0.09, 6.26], [5.52, 3.69, 10.9]], "Zn": [[11.07, 7.25, 11.56], [3.45, 9.32, 4.26], [5.46, 0.99, 11.46], [11.51, 7.58, 1.56], [6.25, 12.06, 4.3], [12.1, 4.83, 1.58], [4.11, 11.01, 8.36], [2.16, 7.09, 7.66], [5.96, 12.12, 9.61], [4.13, 2.78, 6.03], [2.45, 8.91, 12.15], [9.72, 7.46, 5.49], [5.3, 10.16, 6.17], [10.48, 2.05, 11.17], [0.69, 6.15, 3.37], [11.97, 10.46, 8.92], [9.27, 1.2, 7.02], [9.71, 11.34, 7.4], [2.75, 1.12, 12.08], [4.65, 1.38, 3.64], [2.77, 9.59, 6.73], [4.27, 8.34, 8.59], [0.22, 9.07, 6.95], [2.47, 1.3, 1.95], [9.38, 4.95, 6.01], [10.79, 10.11, 5.49], [1.76, 7.68, 5.15]]}}, "density": {"method": "The volume that VASP's r²SCAN gave after the learned potential's quench.", "known_error": "Against 31 measured amorphous metals it was 3% high on average, and its root-mean-square error in a change was 9%.", "g_per_cm3": 3.5}, "resistivity": {"method": "Calculated by the Kubo–Greenwood formula, in r²SCAN without spin, by our plane-wave PAW DFT code, at 500 eV on a shifted 3×3×3 mesh. The formula's delta function is broadened to a half-width of 0.1 eV at 1/e of its height. The conductivity is averaged over the axes. The structure is VASP's relaxed one, with no thermal motion, so the temperature enters only by the Fermi function. Spin–orbit coupling, localisation beyond the cell, and a real sample's impurities, voids and surfaces are left out.", "known_error": "It narrowly missed our bar on 93 measured amorphous metals with under 40% of Mn, Fe and Co. It was about 10% low on average, and the root-mean-square error of the logarithm was 26% (32% among films), against 53% for one constant. By a split made afterwards, the 71 that are based on transition metals give 21% against 28%, with 83% of clearly different pairs in the right order, where our bar is 85%. All ten that measure over 300 µΩ cm came out at 0.4 to 0.7 of that. Only one of the 93 held nitrogen, and none was a boride or phosphide of an early transition metal.", "cautions": ["Some of these results are doubtful; see the notes after them."], "at_300_k_microohm_cm": 44.4, "at_other_broadenings_microohm_cm": {"0.05 eV": 46.3, "0.2 eV": 46.5, "0.4 eV": 54.6}, "notes_on_the_results": {"cautions": ["Among the 16 checked alloys that were calculated at under 100 µΩ cm, one constant did nearly as well as this method (27% against 24%), and so good a conductor can need a larger cell."]}}, "density_of_states": {"method": "Our sums over the same levels, in r²SCAN without spin, by our plane-wave PAW DFT code, each broadened by exp(−x²/s²) with s = 0.15 eV, and counting both spins.", "known_error": "It wasn't checked against measurements. A measured Sommerfeld coefficient is larger than the bare one, by the electrons' coupling to vibrations and spins.", "at_the_fermi_level_per_ev_and_atom": 0.36}, "run_times": ["r²SCAN ground state and Kubo–Greenwood sums in our DFT code (102 atoms): 214 s on 16 vCPUs (AMD EPYC)."]}